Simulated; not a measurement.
{"formula": "CeAgAsO", "space_group": "P4/nmm", "property": "orbital make-up of the electronic states", "method": {"name": "r²SCAN, with Löwdin's projections of the states", "program": "our DFT code", "known_error": "In our tests on 61 crystals, our DFT code and VASP agreed within 0.05 eV on a centre and 1 point on a share nine times in ten, but another choice of orbitals often changes a share by 10 to 60% of itself, and typically moves a centre by 0.1 eV, or by 0.3 for an early metal's d and 0.7 for a metal's p."}, "notes": ["Our DFT code projects the states on free atoms' orbitals, made orthogonal by Löwdin's method, and our own script averages over energy, so counts and shares are approximate.", "A shell's centre is the mean energy of the middle 80% of its filled states, over all its element's atoms, and its marks are the means around their 10% and 90% points. Its count includes its share of the bonds, so a formally empty shell has one too.", "What a shell has below the lowest energy that is counted, as in the 2s bands of N, O and F, is left out, so its count can be short.", "Energies are from the Fermi level, and states are counted down to −12 eV, or −17 for As 4s. A shell may have gaps between its marks, so its centre is a mean and needn't be a level. Weight in a distant band can pull a mark far out, and the centre too.", "Densities of states are of both spins, and are converged to about 5%, except beside narrow peaks and in dips. Those at the Fermi level are averaged over about 0.1 eV, so beside a steep edge they take in its tail.", "The rest of the states lies in shells that aren't named, such as most elements' outer s, or in no orbital, as between the atoms. Most metals' empty p shells aren't projected on, so their neighbours' counts and shares take in part of that weight.", "The d shell of Ce is wide enough to take in part of the neighbours' states, so its weight in the filled states and at the Fermi level can be too high.", "These states are calculated without spin–orbit coupling, which would split Ce 4f.", "The remaining notes are on the crystal's structure and ground state.", "r²SCAN leaves the 4f electron of trivalent Ce at the Fermi level, which can make an insulator a metal. A partly filled 4f shell has several states in r²SCAN, and a calculation can end in one that is up to 0.1 eV per atom above the lowest.", "r²SCAN puts Cu's and Ag's filled d levels too high, so such a compound's gap is typically 0.6 to 1.1 eV too narrow, and can close."], "caution": "Some of these results are doubtful; see the notes after them.", "values": {"filled_shells": {"Ce 5d": {"electrons_per_atom": 1.6, "centre_eV": -4.47, "lower_mark_eV": -8.0, "upper_mark_eV": -1.1}, "Ce 4f": {"electrons_per_atom": 1.1, "centre_eV": -1.72, "lower_mark_eV": -4.8, "upper_mark_eV": -0.4}, "Ag 4d": {"electrons_per_atom": 9.8, "centre_eV": -4.93, "lower_mark_eV": -6.0, "upper_mark_eV": -3.3}, "As 4s": {"electrons_per_atom": 1.6, "centre_eV": -10.98, "lower_mark_eV": -11.4, "upper_mark_eV": -7.0}, "As 4p": {"electrons_per_atom": 3.9, "centre_eV": -2.62, "lower_mark_eV": -5.7, "upper_mark_eV": -0.8}, "O 2p": {"electrons_per_atom": 4.6, "centre_eV": -4.8, "lower_mark_eV": -5.7, "upper_mark_eV": -3.6}}, "states_at_the_fermi_level_per_eV_per_atom": 0.22, "mean_states_per_eV_per_atom_in_ranges_from_the_fermi_level": {"−1.5 to 0 eV": 0.48, "−0.3 to 0 eV": 0.064, "0 to 0.3 eV": 4.72, "0 to 1.5 eV": 2.33}, "shares_at_the_fermi_level_percent": {"Ce 4f": 96, "Ce 5d": 2, "As 4p": 1, "the rest": 1}, "states_at_the_fermi_level_per_eV_per_atom_of_its_element": {"Ce 5d": 0.013, "Ce 4f": 0.84, "Ag 4d": 0.002, "As 4s": 0.001, "As 4p": 0.006, "O 2p": 0.001}}, "structure": {"origin_choice": 2, "cell": {"a": 3.991, "c": 8.946}, "sites": [["Ce", "2c", 0.25, 0.25, 0.3617], ["Ag", "2a", 0.75, 0.25, 0], ["As", "2c", 0.25, 0.25, 0.7955], ["O", "2b", 0.75, 0.25, 0.5]], "relaxed_in": "r²SCAN", "starting_structure": "a calculated one, made by putting other elements into a structure from the Materials Project or the Crystallography Open Database and relaxing it with the learned potential PET-OMat"}, "ground_state": {"method": "r²SCAN", "program": "our DFT code", "energy_above_hull_meV_per_atom": 0, "magnetic_order": "none"}, "notes_on_the_results": {"notes": ["Averaged over about 0.1 eV, the curve that gives the ranges' means has 2.071 at its own Fermi level, so the figures at the Fermi level depend much on how the states are smeared and sampled.", "Within 1.5 eV of the Fermi level the density of states, per eV and atom and averaged over about 0.1 eV, is highest (5.62) at +0.40 eV. It stays above half of that from +0.03 to +0.68 eV. Within 1.5 eV of the Fermi level it is lowest (0.000) at the upper end of that range."]}, "run_times": {"this_property": ["Our DFT code, r²SCAN single point with density of states (8 atoms, 324 k-points, 2,312-point k-mesh for the density of states): 25 s on 16 vCPUs (Intel Xeon)."]}}